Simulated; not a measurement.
{"material": "amorphous SiO₂/largely crystalline HfO₂ with an oxide layer of 75% Sc and 25% Y", "family": "dipole layers between amorphous silica and largely crystalline hafnia", "design": {"dopant": "Y", "codopant": "Sc", "share": 75}, "added_cations_1e14_per_cm2": {"Sc": 5.44, "Y": 1.81}, "method": "Learned potentials made this structure. NEP89 quenched the two films, and PET-MAD relaxed them, and then, with every mass set to 25 u, melted the middle of the stack at 5000 K, held it at 3200 K for 4.5 ps, cooled it to 1400 K in 9 ps and then to 100 K, and relaxed it. r²SCAN at 500 eV (PAW, Γ point, dipole correction) then relaxed it for up to 12 steps, towards 0.12 eV/Å. Atoms tagged 0 stayed where the potentials put them, and those tagged 2 moved as one body. The undoped stacks' and crystalline oxides' values were calculated beforehand in the DFT code, with the same PAW files. A threshold shift is the vacuum step of a blank, which is the same stack with a layer of HfO₂, less this stack's.", "check_against_measurements": "This method missed its check: for six elements, differences between mean shifts were 0.32 V off, where 0.25 was allowed and predicting no change gives 0.44. That supports a large change's direction, and not its size. The other quantities are unchecked. Measured with Sc alone, in other stacks: −0.05 V for a whole film of its oxide, with fixed charge taken out (Adachi et al., ECS Transactions 11(4), 157, 2007). Measured with Y alone, in other stacks: −0.14 V for 0.1 nm of its oxide, and −0.22 V for 0.7 nm (Zheng et al., IEEE Transactions on Electron Devices, 2022).", "limits": "There is no silicon channel, gate metal or fixed charge, and the layer was put at the interface by hand. The potentials have no explicit long-range electrostatics. PET-MAD's energies favour large dipoles more than r²SCAN's do, so it probably exaggerates differences between layers. The slab's free faces can set its gap. The melt's height is fixed by an assumed volume for each oxide, which the added thickness mostly repeats.", "note": "This is one small glass. Its step scatters from glass to glass by 0.6 to 1.2 V, depending on the layer, so only the mean of many is a prediction. A state's shares are as the DFT code divides it among the atoms, and another division would give other shares.", "zero_of_the_shifts": "The blank only adds HfO₂ to HfO₂, which should shift nothing, yet its vacuum step lies 0.26 ± 0.05 V from that of the stack with no layer, for an unknown cause. So the zero of these shifts is unsure by about that much, and those from the blank were mostly more negative than the measured ones. This layer's mean shift is negative from the blank and positive from the stack with no layer, so the calculation doesn't show which way it moves a threshold.", "threshold_shift_of_all_cells_V": {"mean": -0.136, "standard_error": 0.066, "cells": 128, "mean_from_the_stack_with_no_layer": 0.129}, "r2SCAN": {"vacuum_step_hafnia_less_silica_eV": -1.797, "slab_gap_eV": 4.179, "highest_filled_state_shares": {"O": 0.95, "Si": 0.0, "Hf": 0.04, "Sc": 0.0, "Y": 0.0}, "lowest_empty_state_shares": {"O": 0.29, "Si": 0.01, "Hf": 0.2, "Sc": 0.49, "Y": 0.01}, "threshold_shift_V": 0.204, "largest_force_left_eV_per_angstrom": 0.09, "dopants": {"Sc": {"effective_coordination_number": 4.85, "oxygen_bond_angstrom": 2.092, "share_of_its_oxygens_on_Si": 0.36, "share_of_its_oxygens_on_Hf": 0.72}, "Y": {"effective_coordination_number": 5.21, "oxygen_bond_angstrom": 2.257, "share_of_its_oxygens_on_Si": 0.09, "share_of_its_oxygens_on_Hf": 1.0}}, "Si_O_Si_bridges": 41, "oxygens_on_one_Si": 14, "O_O_bonds": 0}, "structure_from_the_learned_potentials": {"cell_angstrom": [10.5, 10.5, 29.0], "elements": "O O O Si O Si O Si O O O Si Si O Si O Si O O Si O O O Si Si O O O Si Si O Si O Si O Si O Si O Si O O Si O Si O O O O Si O O O O O O O O O O Si O Si O Si O O O O O Si O O O O O Hf O Hf Hf Hf Hf O O O O Hf O O Hf O O Hf O O Hf O O Hf O O O Hf O O O O Hf O Hf Hf O O O Hf O Hf O Hf O Hf O O Hf O O O O O O O O O O Hf Hf O Hf O Hf O O Hf O O Sc O Sc Y O O O O O O O Sc O Sc O Sc Sc O Y", "tags": "00010110010111000001011011011100011010101001101101001010110000110101000111112111221121212222221222112111212122122211121211122221211211212212211211111111111111111111", "positions_angstrom": [[5.747, 2.725, 7.835], [1.735, 3.892, 5.866], [0.318, 4.396, 8.013], [6.109, 3.234, 9.321], [6.294, 5.914, 7.695], [3.552, 3.988, 10.694], [10.118, 8.969, 13.004], [0.259, 4.372, 6.386], [9.318, 0.576, 5.605], [7.682, 4.781, 13.434], [5.131, 6.697, 5.599], [9.703, 8.111, 11.669], [0.955, 4.714, 9.447], [8.407, 2.981, 11.581], [8.843, 1.992, 6.265], [10.344, 5.91, 5.982], [7.461, 5.685, 8.797], [9.013, 8.357, 6.245], [1.593, 8.544, 7.969], [6.689, 7.841, 10.98], [6.5, 4.325, 5.644], [5.599, 8.744, 10.108], [5.991, 4.638, 15.748], [5.953, 2.95, 6.246], [1.46, 7.928, 9.502], [5.99, 7.574, 12.475], [3.918, 0.04, 8.832], [0.024, 3.959, 10.55], [7.472, 8.602, 15.781], [4.218, 8.917, 9.228], [9.634, 3.344, 5.775], [9.035, 6.769, 6.447], [1.346, 0.962, 8.637], [9.936, 2.565, 11.2], [1.255, 0.726, 17.948], [6.416, 5.857, 6.066], [0.249, 8.488, 10.442], [2.049, 9.017, 6.486], [6.06, 1.927, 10.295], [10.226, 0.905, 8.668], [7.04, 6.475, 10.153], [4.352, 7.884, 7.938], [3.193, 3.701, 6.595], [1.206, 6.32, 9.514], [2.603, 5.183, 13.302], [0.735, 9.336, 5.629], [2.933, 8.367, 10.105], [2.392, 4.006, 9.599], [9.304, 1.963, 7.834], [5.198, 1.834, 11.702], [8.743, 6.346, 8.019], [9.842, 10.011, 7.941], [8.991, 9.022, 16.041], [4.4, 3.028, 5.682], [8.161, 8.524, 11.22], [3.531, 5.275, 7.076], [4.982, 4.264, 9.947], [3.731, 2.534, 11.432], [7.236, 1.981, 5.93], [2.794, 10.474, 6.594], [9.833, 9.723, 6.341], [7.792, 6.409, 5.491], [7.541, 3.215, 12.903], [5.963, 2.954, 12.64], [3.943, 6.858, 6.702], [9.875, 1.279, 10.204], [7.516, 4.09, 9.114], [9.792, 6.576, 12.176], [2.828, 7.73, 5.888], [3.059, 2.506, 7.717], [2.815, 0.906, 7.946], [5.104, 0.391, 12.411], [2.407, 2.747, 19.735], [4.7, 7.147, 15.003], [9.171, 3.267, 19.896], [6.664, 8.824, 17.214], [0.63, 5.739, 23.078], [4.02, 4.609, 13.953], [9.961, 5.121, 16.962], [0.347, 1.868, 19.252], [2.381, 8.404, 21.974], [7.629, 5.74, 23.078], [3.932, 0.656, 17.682], [4.068, 7.368, 17.454], [7.631, 6.992, 21.495], [6.079, 0.66, 18.906], [9.38, 8.403, 21.976], [5.783, 8.396, 19.911], [7.628, 4.268, 21.69], [5.877, 3.152, 21.98], [0.629, 9.518, 21.691], [9.378, 4.592, 23.506], [7.631, 0.488, 23.084], [7.628, 1.742, 21.503], [9.178, 6.007, 18.649], [0.63, 0.487, 23.085], [5.884, 9.84, 23.506], [2.38, 4.59, 23.508], [4.133, 3.443, 15.635], [2.506, 8.344, 19.823], [7.632, 9.521, 21.687], [2.799, 5.69, 19.547], [7.668, 4.984, 19.445], [0.633, 0.365, 15.06], [5.874, 1.784, 23.457], [6.691, 9.698, 14.865], [2.378, 7.032, 23.446], [2.388, 4.363, 18.235], [5.879, 7.035, 23.448], [4.128, 5.74, 23.076], [2.337, 0.309, 16.322], [4.126, 4.267, 21.688], [9.378, 9.839, 23.509], [9.381, 1.782, 23.457], [0.054, 8.936, 14.892], [9.416, 8.416, 19.89], [5.686, 0.276, 16.68], [2.377, 1.78, 23.459], [2.824, 6.978, 15.85], [5.877, 4.594, 23.502], [4.408, 1.927, 19.267], [6.075, 5.941, 18.755], [7.25, 7.043, 15.387], [2.377, 3.15, 21.983], [0.629, 6.991, 21.493], [4.13, 6.992, 21.493], [2.382, 9.838, 23.504], [3.054, 5.15, 11.735], [9.382, 7.033, 23.45], [9.599, 3.772, 15.434], [1.252, 4.346, 13.704], [0.629, 1.74, 21.501], [0.516, 3.561, 17.945], [1.754, 8.715, 16.035], [9.378, 3.152, 21.982], [4.154, 7.26, 19.446], [4.126, 1.741, 21.501], [5.882, 8.404, 21.974], [1.164, 6.104, 17.467], [4.132, 0.487, 23.084], [4.134, 9.52, 21.69], [9.177, 0.713, 19.195], [7.461, 3.004, 15.867], [0.63, 4.267, 21.691], [7.997, 2.246, 14.105], [5.94, 5.954, 13.899], [2.498, 2.202, 15.433], [0.569, 2.412, 14.418], [7.654, 9.384, 19.242], [2.299, 6.665, 13.906], [4.135, 10.095, 15.342], [7.96, 3.942, 17.699], [5.565, 2.031, 15.623], [0.181, 2.162, 12.566], [7.539, 1.36, 16.967], [4.115, 3.288, 17.799], [7.694, 2.003, 19.001], [10.106, 6.506, 15.336], [5.121, 9.388, 13.684], [3.079, 5.023, 16.38], [5.803, 6.482, 16.812], [9.827, 5.41, 13.731], [6.042, 3.165, 19.82], [0.638, 7.289, 19.311]]}, "structure_after_r2SCAN": {"cell_angstrom": [10.5, 10.5, 29.0], "elements": "O O O Si O Si O Si O O O Si Si O Si O Si O O Si O O O Si Si O O O Si Si O Si O Si O Si O Si O Si O O Si O Si O O O O Si O O O O O O O O O O Si O Si O Si O O O O O Si O O O O O Hf O Hf Hf Hf Hf O O O O Hf O O Hf O O Hf O O Hf O O Hf O O O Hf O O O O Hf O Hf Hf O O O Hf O Hf O Hf O Hf O O Hf O O O O O O O O O O Hf Hf O Hf O Hf O O Hf O O Sc O Sc Y O O O O O O O Sc O Sc O Sc Sc O Y", "tags": "00010110010111000001011011011100011010101001101101001010110000110101000111112111221121212222221222112111212122122211121211122221211211212212211211111111111111111111", "positions_angstrom": [[5.747, 2.725, 7.835], [1.735, 3.892, 5.866], [0.318, 4.396, 8.013], [6.104, 3.27, 9.296], [6.294, 5.914, 7.695], [3.597, 4.163, 10.635], [10.154, 9.275, 12.858], [0.259, 4.372, 6.386], [9.318, 0.576, 5.605], [7.851, 4.953, 13.291], [5.131, 6.697, 5.599], [9.765, 8.372, 11.545], [0.96, 4.79, 9.422], [8.425, 3.015, 11.458], [8.843, 1.992, 6.265], [10.344, 5.91, 5.982], [7.461, 5.685, 8.797], [9.013, 8.357, 6.245], [1.593, 8.544, 7.969], [6.814, 8.002, 10.825], [6.5, 4.325, 5.644], [5.687, 8.842, 9.977], [6.265, 5.117, 15.547], [5.953, 2.95, 6.246], [1.523, 7.978, 9.496], [6.2, 7.826, 12.346], [3.918, 0.04, 8.832], [-0.007, 4.105, 10.521], [7.803, 9.07, 15.575], [4.254, 8.942, 9.196], [9.634, 3.344, 5.775], [9.035, 6.769, 6.447], [1.346, 0.962, 8.637], [9.978, 2.675, 11.137], [1.626, 1.219, 17.75], [6.416, 5.857, 6.066], [0.361, 8.684, 10.372], [2.049, 9.017, 6.486], [6.026, 2.008, 10.302], [10.226, 0.905, 8.668], [7.098, 6.547, 10.13], [4.352, 7.884, 7.938], [3.193, 3.701, 6.595], [1.198, 6.389, 9.509], [2.854, 5.592, 13.107], [0.735, 9.336, 5.629], [3.003, 8.368, 10.097], [2.385, 4.056, 9.602], [9.304, 1.963, 7.834], [5.223, 2.01, 11.732], [8.743, 6.346, 8.019], [9.842, 10.011, 7.941], [9.33, 9.476, 15.868], [4.4, 3.028, 5.682], [8.26, 8.747, 10.978], [3.531, 5.275, 7.076], [5.002, 4.357, 9.838], [3.785, 2.79, 11.511], [7.236, 1.981, 5.93], [2.794, 10.474, 6.594], [9.833, 9.723, 6.341], [7.792, 6.409, 5.491], [7.672, 3.367, 12.81], [6.08, 3.083, 12.647], [3.943, 6.858, 6.702], [9.938, 1.34, 10.204], [7.516, 4.09, 9.114], [9.834, 6.844, 12.042], [2.828, 7.73, 5.888], [3.059, 2.506, 7.717], [2.815, 0.906, 7.946], [5.083, 0.564, 12.394], [2.819, 3.356, 19.479], [4.996, 7.61, 14.746], [9.597, 3.895, 19.607], [7.016, 9.346, 17.005], [1.076, 6.389, 22.783], [4.312, 5.048, 13.711], [10.308, 5.612, 16.746], [0.763, 2.44, 18.995], [2.828, 9.054, 21.678], [8.075, 6.39, 22.783], [4.286, 1.201, 17.5], [4.401, 7.839, 17.177], [8.077, 7.642, 21.199], [6.462, 1.245, 18.695], [9.826, 9.053, 21.681], [6.211, 9.028, 19.626], [8.074, 4.918, 21.395], [6.323, 3.802, 21.685], [1.075, 10.168, 21.395], [9.824, 5.242, 23.21], [8.077, 1.138, 22.789], [8.074, 2.391, 21.207], [9.594, 6.601, 18.402], [1.076, 1.137, 22.789], [6.33, 10.49, 23.21], [2.826, 5.24, 23.212], [4.438, 3.873, 15.41], [2.952, 8.984, 19.528], [8.078, 10.171, 21.392], [3.204, 6.31, 19.276], [8.078, 5.597, 19.188], [0.983, 0.769, 14.839], [6.321, 2.434, 23.161], [7.015, 10.138, 14.642], [2.824, 7.682, 23.15], [2.779, 4.942, 18.005], [6.326, 7.685, 23.152], [4.574, 6.39, 22.781], [2.687, 0.733, 16.137], [4.572, 4.916, 21.392], [9.824, 10.489, 23.213], [9.827, 2.432, 23.161], [0.345, 9.377, 14.672], [9.88, 9.043, 19.595], [6.029, 0.774, 16.509], [2.823, 2.43, 23.163], [3.103, 7.425, 15.635], [6.323, 5.244, 23.207], [4.816, 2.513, 19.015], [6.469, 6.548, 18.516], [7.57, 7.512, 15.188], [2.824, 3.799, 21.688], [1.075, 7.641, 21.197], [4.576, 7.642, 21.197], [2.828, 10.488, 23.208], [3.207, 5.471, 11.529], [9.828, 7.683, 23.155], [9.899, 4.185, 15.232], [1.53, 4.724, 13.53], [1.075, 2.39, 21.206], [0.935, 4.074, 17.657], [2.024, 9.142, 15.852], [9.824, 3.802, 21.686], [4.59, 7.881, 19.163], [4.573, 2.391, 21.205], [6.328, 9.054, 21.678], [1.54, 6.625, 17.202], [4.578, 1.137, 22.788], [4.58, 10.17, 21.394], [9.588, 1.317, 18.989], [7.8, 3.503, 15.675], [1.076, 4.917, 21.395], [8.265, 2.503, 14.026], [6.181, 6.263, 13.69], [2.838, 2.603, 15.238], [0.868, 2.795, 14.273], [8.106, 9.972, 18.942], [2.57, 7.084, 13.688], [4.469, 10.46, 15.292], [8.35, 4.565, 17.432], [5.902, 2.505, 15.477], [0.29, 2.429, 12.498], [7.929, 1.902, 16.808], [4.495, 3.856, 17.547], [8.095, 2.59, 18.808], [10.392, 6.882, 15.1], [5.367, 9.581, 13.657], [3.379, 5.473, 16.093], [6.124, 6.937, 16.554], [10.052, 5.679, 13.56], [6.463, 3.793, 19.54], [1.092, 7.909, 19.0]]}, "run_times": ["melt and quench of 2 cells with the learned potential PET-MAD, 64 runs (164 atoms): 3,015 to 5,520 s each on 4 vCPUs (AMD EPYC, Intel Xeon).", "r²SCAN relaxation, 128 runs (164 atoms): 101 to 997 s each on 16 vCPUs (AMD EPYC, Intel Xeon).", "HSE06 single point, 4 runs (164 atoms): 421 to 898 s each on 16 vCPUs (AMD EPYC, Intel Xeon)."]}